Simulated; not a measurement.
{"formula": "Gd5O4(SeO3)2Br3", "space_group": "C2/m", "property": "band gap and magnetic moments under pressure", "method": {"name": "r²SCAN, from cells of slightly less and more volume with the shape and atoms relaxed, at 0 K", "program": "dft", "known_error": "In our tests of r²SCAN on nine mostly stiff crystals without moments, the gap's dE/d ln V was on average 1.0 eV from the measured one and its dE/dP 7 meV per GPa, though a soft crystal's error per GPa can be many times that, and those tests say nothing of a magnet's slopes."}, "notes": ["The remaining notes are on the crystal's structure and ground state.", "The gap in r²SCAN is typically 20 to 30% too narrow, by our tests.", "r²SCAN can choose the wrong magnetic order, or give one to a crystal that really has none."], "caution": "Some of these results are doubtful; see the notes after them.", "values": {"gap_slope_with_pressure_meV_per_GPa": null, "gap_slope_with_log_volume_eV": null, "least_direct_gap_slope_with_log_volume_eV": null, "log_moment_slope_with_log_volume": 0.01, "hydrostatic_bulk_modulus_GPa": 46.3}, "structure": {"cell": {"a": 12.444, "b": 5.506, "c": 10.126, "beta": 91.77}, "sites": [["Gd", "2a", 0, 0, 0], ["Gd", "4i", 0.2912, 0, 0.1014], ["Gd", "4i", 0.3925, 0, 0.7696], ["Se", "4i", 0.0835, 0, 0.6958], ["Br", "2d", 0, 0.5, 0.5], ["Br", "4i", 0.1796, 0, 0.3623], ["O", "4i", 0.2136, 0, 0.7403], ["O", "8j", 0.0466, 0.2363, 0.7998], ["O", "8j", 0.1463, 0.2533, 0.0579]], "relaxed_in": "r²SCAN", "starting_structure": "a calculated one from the Open Quantum Materials Database"}, "ground_state": {"method": "r²SCAN", "program": "dft", "energy_above_hull_meV_per_atom": 0, "band_gap_eV": 3.93, "magnetic_order": "antiferromagnetic", "kind_of_order_is_decided_in_this_method": false}, "notes_on_the_results": {"notes": ["With 2% less and more volume (steps of 0.02 in ln V), and the shape and atoms relaxed, in the same magnetic order, the pressure changes by +1.01 and −0.85 GPa, which is a bulk modulus of 46.3 GPa. Each 1% of volume changes a by 0.16%, b by 0.19% and c by 0.62%, and the angles too.", "The r²SCAN gap changes by +37 meV when squeezed and by −88 meV when stretched. Those make no single slope. The squeezed side alone gives a dE/d ln V of −1.85 eV and the stretched side −4.38, and neither counts as a result.", "The least direct gap changes by +6 meV when squeezed and by −45 meV when stretched. Those make no single slope. The squeezed side alone gives a dE/d ln V of −0.31 eV and the stretched side −2.26, and neither counts as a result.", "The integral of the spin density's size, which is 1.77 μB per atom, changes by −0.02% when squeezed and by +0.01% when stretched, so d ln m/d ln V is 0.01.", "The remaining notes are on the crystal's structure and ground state.", "The magnetic order is undecided, since the lowest states are too close to rank with confidence."]}, "run_times": {"this_property": ["r²SCAN relaxation in a fixed cell, 9 runs (40 atoms, 60 k-points, spin-polarised): from 66 s (4 steps) to 2.5 min (7 steps) on 16 vCPUs, summing to 13 min.", "r²SCAN single point with band energies, 3 runs (40 atoms, 60 k-points, spin-polarised): from 51 s (bands at 26 k-points) to 67 s (bands at 27 k-points) on 16 vCPUs (AMD EPYC), summing to 3.0 min.", "Together these used 4.3 vCPU-hours."]}}